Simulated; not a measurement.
{"formula": "UB2O6", "space_group": "C2/c", "property": "lattice thermal conductivity", "of": {"temperature_K": 600}, "method": {"name": "the phonons' Boltzmann equation with three-phonon, four-phonon and isotope scattering, and wave-like tunnelling between branches, on forces from r²SCAN+rVV10", "program": "The DFT code, phono3py 4.13 and FourPhonon 1.3, with our own scripts for the force constants", "known_error": "In our tests near 300 K, some in PBEsol, crystals that were too anharmonic for this method or had imaginary modes came out at 0.3 to 4 times the measured value."}, "notes": ["Wavevectors q are in the reciprocal axes of the conventional cell.", "The vibrations are calculated without spin–orbit coupling, which can shift them with such heavy atoms.", "The remaining notes are on the crystal's structure and ground state.", "Where empty 5f levels set the gap, that in r²SCAN+rVV10 can be far narrower than a hybrid functional's, and we haven't tested it against measurement.", "With spin–orbit coupling a gap in r²SCAN+rVV10 is usually too narrow, so it needn't be nearer the real one than the gap without."], "caution": "Some of these results are doubtful; see the notes after them.", "structure": {"cell": {"a": 12.511, "b": 4.169, "c": 10.215, "beta": 122.77}, "sites": [["U", "4e", 0, 0.2255, 0.25], ["B", "8f", 0.1998, 0.3682, 0.7511], ["O", "8f", 0.0913, 0.2307, 0.4565], ["O", "8f", 0.1046, 0.2586, 0.7608], ["O", "8f", 0.1994, 0.3021, 0.233]], "relaxed_in": "r²SCAN+rVV10", "starting_structure": "a measured one from the Crystallography Open Database"}, "values": {"conductivity_W_per_m_K": null}, "ground_state": {"method": "r²SCAN+rVV10", "program": "dft", "energy_above_hull_meV_per_atom": 0, "magnetic_order": "none"}, "notes_on_the_results": {"notes": ["The conductivity isn't settled, since the calculation gives its phonons a mean width of 8.6% of their frequencies, which is too wide for the method, whose limit is 8%. That width may be the method's error, since the crystal has stiff bonds, with phonons up to 1558 cm⁻¹, and where such bonds swing, as in a molecular ion, this method can overstate four-phonon scattering. Without four-phonon scattering, whose calculated rates are unsure once they are so high, the mean width would be 3.6%. The fitted force constants give no imaginary phonon.", "Much of the heat would pass by tunnelling between modes, which this method overestimates in a crystal of weakly bound layers, chains or molecules. The solution itself came to 2.51 W/(m K), as a mean over directions. That and the figures below may be far off, and count as no values. In our tests, crystals that were too anharmonic mostly came out at 0.4 to 0.9 times their measured conductivities, but CuI at 4 times. The force constants were fitted to the forces in 78 randomly displaced supercells, with Born charges found by perturbation theory with r²SCAN.", "By direction, the solution came to 2.01 W/(m K) along a, 4.84 along b and 1.07 along c, and its principal values are 0.68, 2.01 and 4.84. The lowest lies along the normal to a and b. The lowest isn't settled, since much of it is tunnelling between modes, which this method overestimates across weakly bound layers or chains.", "The heat capacity is 2.75 MJ/(m³ K). In displacements as large as classical thermal motion's, the cubic forces are 22% of the harmonic ones. The strongest bonds set that figure, which says little of a loosely held atom. Over all the modes, most of which carry little heat, the phonons' widths are on average 8.6% of their frequencies, and would be 3.6% without four-phonon scattering. Four-phonon collisions make 35% of the scattering of those that carry the heat.", "Half of the heat is carried by phonons below 276 cm⁻¹, and nine tenths below 893, in a spectrum that reaches 1558 and whose widest gap runs from 1110 to 1244. Half is carried by free paths of over 2.0 nm, in modes that hold 6.4% of the heat capacity. Half is carried by phonons that are faster than 3.7 km/s, and half by those that live longer than 0.52 ps. These medians follow whichever modes still carry the heat, so more scattering can raise them.", "By frequency, in steps of 200 cm⁻¹ from zero, the shares of the heat are 46, 8, 16, 15, 8 and 4%, with 2% above 1200. By branch, counted from the lowest at each wavevector, the first 6 carry 6, 10, 7, 5, 9 and 4%, and the other 48 together 59%.", "These are the 8 modes with the largest shares of the heat on this mesh of 330 wavevectors, each with its number of equivalent wavevectors, its frequency, speed and lifetime, and their joint share: branch 5 at q = (1/3, 0, −1/5), ×2, 60 cm⁻¹, 6.0 km/s, 3.0 ps, 1.3%; branch 5 at q = (1/3, 0, 0), ×2, 60 cm⁻¹, 5.9 km/s, 3.1 ps, 1.2%; branch 2 at q = (0, 1/11, 1/5), ×4, 30 cm⁻¹, 3.6 km/s, 4.8 ps, 1.1%; branch 2 at q = (1/3, 1/11, −1/5), ×4, 46 cm⁻¹, 3.5 km/s, 4.0 ps, 0.9%; branch 2 at q = (1/3, 0, −1/5), ×2, 37 cm⁻¹, 3.9 km/s, 5.1 ps, 0.9%; branch 4 at q = (0, 1/11, 1/5), ×4, 51 cm⁻¹, 6.0 km/s, 1.4 ps, 0.9%; branch 5 at q = (0, 1/11, 2/5), ×4, 53 cm⁻¹, 5.3 km/s, 2.3 ps, 0.9%; branch 2 at q = (1/3, 1/11, −2/5), ×4, 46 cm⁻¹, 3.4 km/s, 5.0 ps, 0.9%. The modes nearest Γ also stand for the longer waves that the mesh misses, so their shares, and those of the lowest frequencies, depend on the mesh. The four-phonon rates are sampled at random, so the lifetime and share of a mode that is scattered mostly that way can be far off.", "It would be 71% higher without four-phonon scattering, 2% higher with one isotope of each element, and 3% lower by relaxation times, which treat every collision as resisting the flow. Tunnelling between modes gives 21% of it, or 0.51 W/(m K), which is left out of the shares of the heat above. Our own correction for the longest sound waves, which phono3py's mesh samples poorly, gives 5% of the conductivity. In grains of 100 nm, whose walls scatter every phonon, it is 2.41 W/(m K), or 96% as much. That includes 0.52 W/(m K) of tunnelling, which was calculated again with the walls' scattering added to the modes' widths. Of the heat in those grains, tunnelling aside, half is carried below 302 cm⁻¹ and nine tenths below 906, and the lowest three branches carry 22%. Tunnelling isn't calculated again for the mean values without four-phonon scattering and with one isotope of each element, but is held at 0.51 W/(m K).", "By the fitted force constants, the lowest optical mode at Γ is 24 cm⁻¹, moving the atoms mostly along b, with 69% of its kinetic energy on U and 25% on O; and the lowest mode of the waves that double the cell, at q = (0, 0, 1/2), is 15 cm⁻¹, with 68% of its kinetic energy on U and 26% on O. Under 40 cm⁻¹ the fit can be off by tens of cm⁻¹, and can hide a weak instability. A mode can be low because its atoms are heavy, so these shares needn't show which atom is held most loosely.", "At 600 K its phonons are strongly damped. Heat then also shifts their frequencies, which is left out, and can change the value by a third or more. The widths and the four-phonon share may be too high, and the conductivity too low, since the crystal has stiff bonds, with phonons up to 1558 cm⁻¹, and where such bonds swing, as in a molecular ion, this method can overstate four-phonon scattering.", "A separate calculation of its harmonic spectrum, by frozen waves, found no imaginary mode at its own wavevectors."]}, "run_times": {"this_property": ["Drawing of randomly displaced supercells: 3 s on 4 vCPUs (AMD EPYC).", "r²SCAN+rVV10 single point, 80 runs: from 5 s (72 atoms, 3 k-points) to 22 s (90 atoms, 6 k-points) on 16 vCPUs, summing to 15 min.", "r²SCAN+rVV10 single point, 2 runs (54 atoms, 4 k-points): 20 s each on 4 vCPUs (AMD EPYC).", "r²SCAN DFPT permittivity and Born charges with their ground state (18 atoms, 81 k-points, 160-point k-mesh for the field's response in a reduced basis, 504-point k-mesh for the sum of the electric susceptibility): 2.9 min on 16 vCPUs (AMD EPYC).", "phono3py and FourPhonon, phonon Boltzmann transport with three-phonon scattering and randomly sampled four-phonon processes, after a fit of force constants to given forces (18 atoms, 330 three-phonon q-points): 6.2 min on 16 vCPUs (AMD EPYC).", "Together these used 6.4 vCPU-hours."]}}